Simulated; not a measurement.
{"material": "NiAl(110) on Al-ended AlB₂(10−14) (aluminium diboride structure)", "family": "metal films on ceramics with which they would react", "design": {"metal": "NiAl(110)", "substrate": "AlB2(10-14):Al"}, "interface": "NiAl(110) on Al-ended AlB₂(10−14) (aluminium diboride structure)", "metal_structure": "caesium chloride", "model": "A clean film on a clean face, at 0 K. It is strained to a common cell with at least six of its atoms to a layer, and never to a smaller one or a multiple of that, even where the two lattices match, so it usually meets the face at many different sites. The work of adhesion is the work to part them, or twice the metal's surface energy if that is less. The contact angle follows from it by the Young–Dupré equation.", "method": "r²SCAN+rVV10 with PAW at 450 eV, in the DFT code. The learned potential PET-MAD searched for the face's reconstruction and the film's placing, and DFT relaxed the lowest that it found, with the ceramic's lower half held and the film's outer layers rigid. There is no dipole correction. Each material's crystal and surface energy, and an insulator's band edges, were calculated once beforehand, and aren't among this design's timed runs.", "check_against_measurements": {"summary": "This method failed its check. On 45 pairs that would react, changes in the work of adhesion were 1.3 J/m² from those of liquid drops, mostly read at second hand, where 0.45 was allowed and predicting none gives 0.94. Under half of the large changes had the right sign. The drops' works were divided by 0.78, for temperature. A real drop lies on the products of its reaction, while this film lies on the unreacted crystal. The angle was not scored, and the height and any barrier are unchecked.", "properties": {}}, "warnings": ["This face's ending names its highest atoms, or an ionic crystal's highest cation, which needn't make up its whole outer plane.", "The film is perfectly ordered, and none of its elements is let gather at a face. Its contact angle is only formal."], "work_of_adhesion_J_per_m2": 2.53, "work_to_part_J_per_m2": 2.53, "work_to_part_before_sides_relax_J_per_m2": 3.26, "work_to_part_by_PET_MAD_J_per_m2": 2.31, "given_back_as_sides_relax_J_per_m2": {"film": 0.52, "ceramic": 0.22}, "contact_angle_degrees": 75, "metal_surface_energy_J_per_m2": 2.0, "ceramic_surface_energy_mean_of_both_faces_J_per_m2": 1.82, "first_layer_above_highest_ceramic_atom_angstrom": 1.75, "first_layer_to_nearest_ceramic_atom": {"Al–B": {"least_angstrom": 2.16, "mean_angstrom": 3.04, "film_atoms": 11, "film_atoms_near_the_least": 4, "near_means_within_angstrom": 0.35}, "Al–Al": {"least_angstrom": 2.42, "mean_angstrom": 2.84, "film_atoms": 11, "film_atoms_near_the_least": 7, "near_means_within_angstrom": 0.35}, "Ni–B": {"least_angstrom": 2.05, "mean_angstrom": 2.92, "film_atoms": 11, "film_atoms_near_the_least": 5, "near_means_within_angstrom": 0.35}, "Ni–Al": {"least_angstrom": 2.22, "mean_angstrom": 2.68, "film_atoms": 11, "film_atoms_near_the_least": 7, "near_means_within_angstrom": 0.35}}, "in_the_top_angstrom_of_a_cell_of_the_bare_face": "2 Al and 2 B", "area_angstrom2": 130.2, "film_principal_strains": [0.0293, -0.0043], "angle_as_laid_between_film_shortest_in_plane_bond_and_face_shortest_repeat_degrees": 11.4, "k_mesh": [3, 3, 1], "crystals": ["AlB₂ is indexed in P6/mmm, with a = 2.994 Å, c = 3.259 Å, as DFT relaxed it. It started from the Materials Project's entry mp-944, which PET-MAD relaxed first.", "NiAl is indexed in Pm-3m, with a = 2.857 Å, as DFT relaxed it. It started from the Crystallography Open Database's entry 9008802, which PET-MAD relaxed first."], "structure_relaxed_by_PET_MAD": {"cell_angstrom": [[5.777, -10.488, 0.0], [12.41, 0.0, 0.0], [0.0, 0.0, 26.689]], "elements": ["B", "B", "B", "B", "B", "B", "B", "B", "Al", "Al", "Al", "Al", "B", "B", "B", "B", "B", "B", "B", "B", "Al", "Al", "Al", "Al", "B", "B", "B", "B", "B", "B", "B", "B", "Al", "Al", "Al", "Al", "B", "B", "B", "B", "B", "B", "B", "B", "Al", "Al", "Al", "Al", "B", "B", "B", "B", "B", "B", "B", "B", "Al", "Al", "Al", "Al", "B", "B", "B", "B", "B", "B", "B", "B", "Al", "Al", "Al", "Al", "B", "B", "B", "B", "B", "B", "B", "B", "Al", "Al", "Al", "Al", "B", "B", "B", "B", "B", "B", "B", "B", "Al", "Al", "Al", "Al", "B", "B", "B", "B", "B", "B", "B", "B", "Al", "Al", "Al", "Al", "B", "B", "B", "B", "B", "B", "B", "B", "Al", "Al", "Al", "Al", "B", "B", "B", "B", "B", "B", "B", "B", "Al", "Al", "Al", "Al", "Al", "Al", "Al", "Al", "Al", "Al", "Al", "Al", "Al", "Al", "Al", "Ni", "Ni", "Ni", "Ni", "Ni", "Ni", "Ni", "Ni", "Ni", "Ni", "Ni", "Al", "Al", "Al", "Al", "Al", "Al", "Al", "Al", "Al", "Al", "Al", "Ni", "Ni", "Ni", "Ni", "Ni", "Ni", "Ni", "Ni", "Ni", "Ni", "Ni", "Al", "Al", "Al", "Al", "Al", "Al", "Al", "Al", "Al", "Al", "Al", "Ni", "Ni", "Ni", "Ni", "Ni", "Ni", "Ni", "Ni", "Ni", "Ni", "Ni", "Al", "Al", "Al", "Al", "Al", "Al", "Al", "Al", "Al", "Al", "Al", "Ni", "Ni", "Ni", "Ni", "Ni", "Ni", "Ni", "Ni", "Ni", "Ni", "Ni"], "positions_angstrom": [[14.884, -8.887, 5.5], [13.44, -6.265, 5.5], [11.996, -3.642, 5.5], [10.552, -1.02, 5.5], [14.822, -7.213, 5.593], [13.378, -4.591, 5.593], [11.933, -1.969, 5.593], [16.266, -9.835, 5.593], [5.706, -0.274, 5.824], [10.038, -8.14, 5.824], [8.594, -5.518, 5.824], [7.15, -2.896, 5.824], [1.026, -1.142, 6.111], [5.359, -9.008, 6.111], [3.915, -6.386, 6.111], [2.471, -3.764, 6.111], [2.433, -2.076, 6.35], [6.766, -9.943, 6.35], [5.321, -7.32, 6.35], [3.877, -4.698, 6.35], [12.947, -8.245, 6.282], [11.503, -5.623, 6.282], [10.059, -3.001, 6.282], [8.615, -0.379, 6.282], [3.913, -1.261, 6.819], [8.246, -9.128, 6.819], [6.802, -6.506, 6.819], [5.358, -3.884, 6.819], [9.671, -10.052, 7.11], [8.226, -7.43, 7.11], [6.782, -4.808, 7.11], [5.338, -2.186, 7.11], [15.938, -8.308, 7.319], [14.494, -5.686, 7.319], [13.049, -3.064, 7.319], [11.605, -0.442, 7.319], [11.137, -9.246, 7.637], [9.692, -6.624, 7.637], [8.248, -4.002, 7.637], [6.804, -1.379, 7.637], [12.573, -10.163, 7.9], [11.129, -7.541, 7.9], [9.684, -4.919, 7.9], [8.24, -2.297, 7.9], [2.075, -0.565, 8.029], [6.408, -8.431, 8.029], [4.964, -5.809, 8.029], [3.52, -3.187, 8.029], [14.021, -9.366, 8.394], [12.577, -6.744, 8.394], [11.133, -4.122, 8.394], [9.688, -1.499, 8.394], [14.004, -7.666, 8.673], [12.56, -5.044, 8.673], [11.116, -2.422, 8.673], [15.449, -10.288, 8.673], [4.921, -0.707, 8.899], [9.254, -8.573, 8.899], [7.81, -5.951, 8.899], [6.365, -3.329, 8.899], [15.458, -6.865, 9.158], [14.014, -4.242, 9.158], [12.57, -1.62, 9.158], [16.903, -9.487, 9.158], [1.605, -2.534, 9.417], [5.937, -10.4, 9.417], [4.493, -7.778, 9.417], [3.049, -5.156, 9.417], [12.123, -8.704, 9.677], [10.684, -6.076, 9.648], [9.234, -3.453, 9.666], [7.786, -0.833, 9.674], [3.04, -1.746, 9.984], [7.369, -9.607, 9.96], [5.923, -6.987, 9.984], [4.472, -4.374, 9.984], [3.029, -0.037, 10.213], [7.365, -7.902, 10.2], [5.913, -5.284, 10.228], [4.476, -2.668, 10.214], [15.025, -8.802, 10.41], [13.592, -6.183, 10.4], [12.151, -3.559, 10.396], [10.703, -0.93, 10.4], [10.226, -9.747, 10.774], [8.8, -7.108, 10.671], [7.333, -4.5, 10.776], [5.896, -1.898, 10.792], [5.863, -0.198, 11.096], [10.22, -8.042, 11.014], [8.766, -5.408, 11.032], [7.352, -2.805, 10.995], [1.174, -1.069, 11.266], [5.498, -8.894, 11.282], [4.052, -6.294, 11.319], [2.645, -3.689, 11.31], [13.109, -9.87, 11.501], [11.674, -7.232, 11.466], [10.238, -4.608, 11.455], [8.815, -1.999, 11.455], [13.126, -8.139, 11.693], [11.7, -5.506, 11.623], [10.274, -2.898, 11.646], [8.811, -0.282, 11.7], [4.016, -1.249, 12.25], [8.361, -9.049, 12.157], [6.932, -6.352, 12.284], [5.593, -3.773, 12.459], [14.585, -7.33, 12.16], [13.164, -4.703, 12.114], [11.74, -2.102, 12.131], [16.048, -9.956, 12.133], [16.014, -8.262, 12.517], [14.579, -5.643, 12.483], [13.144, -3.02, 12.445], [11.719, -0.368, 12.44], [11.293, -9.166, 12.811], [9.744, -6.579, 12.675], [8.491, -3.816, 12.909], [7.051, -1.397, 12.778], [2.11, -2.219, 13.146], [6.5, -10.072, 13.042], [5.032, -7.466, 13.107], [3.547, -4.858, 13.181], [2.186, -0.488, 13.232], [6.539, -8.337, 13.255], [5.026, -5.763, 13.297], [3.605, -3.12, 13.334], [14.215, -9.227, 13.334], [12.696, -6.482, 13.339], [11.341, -4.125, 13.367], [10.09, -1.415, 13.332], [16.206, -16.802, 15.183], [19.135, -17.851, 15.492], [14.617, -12.012, 15.403], [16.089, -8.275, 15.069], [17.625, -12.972, 15.302], [18.878, -9.268, 15.197], [20.342, -13.999, 15.066], [21.691, -10.036, 14.923], [23.123, -14.891, 15.097], [11.999, -11.024, 15.142], [13.496, -15.804, 15.086], [8.262, -7.532, 14.228], [11.324, -8.681, 15.121], [12.74, -13.426, 14.646], [14.058, -9.659, 15.486], [15.52, -14.3, 15.116], [16.736, -10.705, 15.285], [18.287, -15.462, 15.327], [19.721, -11.58, 15.083], [21.012, -16.318, 15.133], [22.449, -12.54, 15.142], [23.883, -17.339, 15.027], [9.812, -8.245, 17.106], [12.567, -9.18, 17.258], [14.096, -13.962, 17.166], [15.491, -10.169, 17.268], [16.888, -14.907, 17.209], [18.244, -11.119, 17.176], [19.748, -15.886, 17.211], [21.016, -12.082, 17.135], [22.504, -16.823, 17.109], [11.394, -13.021, 17.109], [25.299, -17.795, 17.094], [14.855, -16.312, 17.167], [17.554, -17.29, 17.196], [13.339, -11.527, 17.269], [14.794, -7.793, 17.244], [16.165, -12.569, 17.231], [17.497, -8.713, 17.091], [19.017, -13.518, 17.157], [20.273, -9.718, 17.139], [21.778, -14.45, 17.121], [10.555, -10.631, 17.075], [24.523, -15.433, 17.114], [16.283, -16.831, 19.169], [19.065, -17.784, 19.169], [14.786, -12.063, 19.169], [16.069, -8.249, 19.169], [17.567, -13.017, 19.169], [18.851, -9.203, 19.169], [20.349, -13.97, 19.169], [21.632, -10.156, 19.169], [23.13, -14.924, 19.169], [12.004, -11.11, 19.169], [13.502, -15.877, 19.169], [8.474, -7.773, 19.169], [11.255, -8.726, 19.169], [12.753, -13.494, 19.169], [14.037, -9.68, 19.169], [15.534, -14.447, 19.169], [16.818, -10.633, 19.169], [18.316, -15.401, 19.169], [19.6, -11.587, 19.169], [21.098, -16.354, 19.169], [22.381, -12.54, 19.169], [23.879, -17.308, 19.169], [9.865, -8.249, 21.189], [12.646, -9.203, 21.189], [14.144, -13.97, 21.189], [15.428, -10.156, 21.189], [16.925, -14.924, 21.189], [18.209, -11.11, 21.189], [19.707, -15.877, 21.189], [20.99, -12.063, 21.189], [22.488, -16.831, 21.189], [11.362, -13.017, 21.189], [25.27, -17.784, 21.189], [14.893, -16.354, 21.189], [17.674, -17.308, 21.189], [13.395, -11.587, 21.189], [14.679, -7.773, 21.189], [16.176, -12.54, 21.189], [17.46, -8.726, 21.189], [18.958, -13.494, 21.189], [20.242, -9.68, 21.189], [21.739, -14.447, 21.189], [10.614, -10.633, 21.189], [24.521, -15.4, 21.189]]}, "structure_relaxed_by_DFT": {"cell_angstrom": [[5.777, -10.488, 0.0], [12.41, 0.0, 0.0], [0.0, 0.0, 26.689]], "elements": ["B", "B", "B", "B", "B", "B", "B", "B", "Al", "Al", "Al", "Al", "B", "B", "B", "B", "B", "B", "B", "B", "Al", "Al", "Al", "Al", "B", "B", "B", "B", "B", "B", "B", "B", "Al", "Al", "Al", "Al", "B", "B", "B", "B", "B", "B", "B", "B", "Al", "Al", "Al", "Al", "B", "B", "B", "B", "B", "B", "B", "B", "Al", "Al", "Al", "Al", "B", "B", "B", "B", "B", "B", "B", "B", "Al", "Al", "Al", "Al", "B", "B", "B", "B", "B", "B", "B", "B", "Al", "Al", "Al", "Al", "B", "B", "B", "B", "B", "B", "B", "B", "Al", "Al", "Al", "Al", "B", "B", "B", "B", "B", "B", "B", "B", "Al", "Al", "Al", "Al", "B", "B", "B", "B", "B", "B", "B", "B", "Al", "Al", "Al", "Al", "B", "B", "B", "B", "B", "B", "B", "B", "Al", "Al", "Al", "Al", "Al", "Al", "Al", "Al", "Al", "Al", "Al", "Al", "Al", "Al", "Al", "Ni", "Ni", "Ni", "Ni", "Ni", "Ni", "Ni", "Ni", "Ni", "Ni", "Ni", "Al", "Al", "Al", "Al", "Al", "Al", "Al", "Al", "Al", "Al", "Al", "Ni", "Ni", "Ni", "Ni", "Ni", "Ni", "Ni", "Ni", "Ni", "Ni", "Ni", "Al", "Al", "Al", "Al", "Al", "Al", "Al", "Al", "Al", "Al", "Al", "Ni", "Ni", "Ni", "Ni", "Ni", "Ni", "Ni", "Ni", "Ni", "Ni", "Ni", "Al", "Al", "Al", "Al", "Al", "Al", "Al", "Al", "Al", "Al", "Al", "Ni", "Ni", "Ni", "Ni", "Ni", "Ni", "Ni", "Ni", "Ni", "Ni", "Ni"], "positions_angstrom": [[14.884, -8.887, 5.5], [13.44, -6.265, 5.5], [11.996, -3.642, 5.5], [10.552, -1.02, 5.5], [14.822, -7.213, 5.593], [13.378, -4.591, 5.593], [11.933, -1.969, 5.593], [16.266, -9.835, 5.593], [5.706, -0.274, 5.824], [10.038, -8.14, 5.824], [8.594, -5.518, 5.824], [7.15, -2.896, 5.824], [1.026, -1.142, 6.111], [5.359, -9.008, 6.111], [3.915, -6.386, 6.111], [2.471, -3.764, 6.111], [2.433, -2.076, 6.35], [6.766, -9.943, 6.35], [5.321, -7.32, 6.35], [3.877, -4.698, 6.35], [12.947, -8.245, 6.282], [11.503, -5.623, 6.282], [10.059, -3.001, 6.282], [8.615, -0.379, 6.282], [3.913, -1.261, 6.819], [8.246, -9.128, 6.819], [6.802, -6.506, 6.819], [5.358, -3.884, 6.819], [9.671, -10.052, 7.11], [8.226, -7.43, 7.11], [6.782, -4.808, 7.11], [5.338, -2.186, 7.11], [15.938, -8.308, 7.319], [14.494, -5.686, 7.319], [13.049, -3.064, 7.319], [11.605, -0.442, 7.319], [11.137, -9.246, 7.637], [9.692, -6.624, 7.637], [8.248, -4.002, 7.637], [6.804, -1.379, 7.637], [12.573, -10.163, 7.9], [11.129, -7.541, 7.9], [9.684, -4.919, 7.9], [8.24, -2.297, 7.9], [2.075, -0.565, 8.029], [6.408, -8.431, 8.029], [4.964, -5.809, 8.029], [3.52, -3.187, 8.029], [14.021, -9.366, 8.394], [12.577, -6.744, 8.394], [11.133, -4.122, 8.394], [9.688, -1.499, 8.394], [14.004, -7.666, 8.673], [12.56, -5.044, 8.673], [11.116, -2.422, 8.673], [15.449, -10.288, 8.673], [4.921, -0.707, 8.899], [9.254, -8.573, 8.899], [7.81, -5.951, 8.899], [6.365, -3.329, 8.899], [15.458, -6.865, 9.158], [14.014, -4.242, 9.158], [12.57, -1.62, 9.158], [16.903, -9.487, 9.158], [1.605, -2.534, 9.417], [5.937, -10.4, 9.417], [4.493, -7.778, 9.417], [3.049, -5.156, 9.417], [12.148, -8.69, 9.658], [10.704, -6.072, 9.629], [9.247, -3.449, 9.659], [7.806, -0.828, 9.656], [3.053, -1.744, 9.948], [7.384, -9.609, 9.935], [5.935, -6.98, 9.956], [4.49, -4.366, 9.958], [3.041, -0.04, 10.22], [7.377, -7.901, 10.216], [5.926, -5.278, 10.217], [4.478, -2.665, 10.247], [15.059, -8.79, 10.392], [13.632, -6.173, 10.382], [12.179, -3.549, 10.378], [10.727, -0.919, 10.374], [10.246, -9.749, 10.785], [8.817, -7.109, 10.685], [7.354, -4.492, 10.771], [5.915, -1.884, 10.803], [5.909, -0.178, 11.046], [10.251, -8.038, 10.996], [8.799, -5.406, 10.993], [7.367, -2.798, 11.011], [1.204, -1.07, 11.253], [5.531, -8.878, 11.271], [4.091, -6.28, 11.306], [2.682, -3.682, 11.299], [13.15, -9.842, 11.465], [11.703, -7.229, 11.442], [10.258, -4.608, 11.448], [8.834, -1.988, 11.456], [13.161, -8.13, 11.685], [11.718, -5.512, 11.621], [10.29, -2.886, 11.642], [8.846, -0.266, 11.675], [4.085, -1.223, 12.298], [8.402, -9.051, 12.162], [6.994, -6.327, 12.342], [5.677, -3.763, 12.514], [14.614, -7.322, 12.176], [13.193, -4.698, 12.117], [11.759, -2.094, 12.125], [16.082, -9.948, 12.113], [16.043, -8.266, 12.51], [14.616, -5.629, 12.472], [13.166, -3.008, 12.423], [11.75, -0.363, 12.384], [11.324, -9.202, 12.843], [9.785, -6.565, 12.685], [8.52, -3.765, 12.995], [7.082, -1.356, 12.813], [2.155, -2.193, 13.115], [6.529, -10.061, 13.016], [5.066, -7.461, 13.092], [3.606, -4.833, 13.15], [2.205, -0.473, 13.227], [6.564, -8.339, 13.238], [5.076, -5.757, 13.276], [3.63, -3.109, 13.316], [14.249, -9.256, 13.331], [12.75, -6.491, 13.33], [11.368, -4.105, 13.362], [10.118, -1.362, 13.326], [16.2, -16.8, 15.208], [19.138, -17.86, 15.499], [14.612, -12.036, 15.395], [16.083, -8.268, 15.071], [17.629, -12.931, 15.309], [18.859, -9.285, 15.177], [20.337, -13.994, 15.056], [21.676, -10.012, 14.927], [23.104, -14.92, 15.126], [11.987, -11.007, 15.142], [13.492, -15.825, 15.092], [8.273, -7.554, 14.207], [11.311, -8.644, 15.14], [12.695, -13.442, 14.692], [14.068, -9.674, 15.502], [15.564, -14.316, 15.152], [16.692, -10.682, 15.32], [18.277, -15.454, 15.316], [19.748, -11.592, 15.067], [20.994, -16.309, 15.077], [22.446, -12.536, 15.073], [23.857, -17.353, 15.032], [9.806, -8.235, 17.093], [12.558, -9.174, 17.241], [14.08, -13.956, 17.139], [15.48, -10.169, 17.271], [16.897, -14.897, 17.191], [18.245, -11.114, 17.154], [19.746, -15.882, 17.184], [21.024, -12.079, 17.1], [22.497, -16.82, 17.088], [11.382, -13.015, 17.071], [25.304, -17.793, 17.059], [14.853, -16.296, 17.16], [17.564, -17.278, 17.198], [13.321, -11.512, 17.24], [14.792, -7.795, 17.243], [16.164, -12.566, 17.232], [17.493, -8.704, 17.084], [19.025, -13.509, 17.138], [20.264, -9.718, 17.128], [21.757, -14.448, 17.124], [10.548, -10.62, 17.052], [24.52, -15.436, 17.105], [16.28, -16.825, 19.145], [19.061, -17.779, 19.145], [14.782, -12.058, 19.145], [16.066, -8.244, 19.145], [17.564, -13.011, 19.145], [18.847, -9.197, 19.145], [20.345, -13.965, 19.145], [21.629, -10.151, 19.145], [23.126, -14.918, 19.145], [12.001, -11.104, 19.145], [13.498, -15.872, 19.145], [8.47, -7.767, 19.145], [11.252, -8.721, 19.145], [12.749, -13.488, 19.145], [14.033, -9.674, 19.145], [15.531, -14.442, 19.145], [16.815, -10.628, 19.145], [18.312, -15.395, 19.145], [19.596, -11.581, 19.145], [21.094, -16.349, 19.145], [22.378, -12.535, 19.145], [23.875, -17.302, 19.145], [9.861, -8.244, 21.166], [12.642, -9.198, 21.166], [14.14, -13.965, 21.166], [15.424, -10.151, 21.166], [16.922, -14.918, 21.166], [18.205, -11.104, 21.166], [19.703, -15.872, 21.166], [20.987, -12.058, 21.166], [22.485, -16.825, 21.166], [11.359, -13.012, 21.166], [25.266, -17.779, 21.166], [14.889, -16.349, 21.166], [17.67, -17.302, 21.166], [13.391, -11.581, 21.166], [14.675, -7.767, 21.166], [16.173, -12.535, 21.166], [17.457, -8.721, 21.166], [18.954, -13.488, 21.166], [20.238, -9.674, 21.166], [21.736, -14.442, 21.166], [10.61, -10.628, 21.166], [24.517, -15.395, 21.166]]}, "notes_on_the_results": {"warnings": ["By PET-MAD's energies of known phases, these two would react, by 0.06 eV an atom. This is their contact before any new phase has grown."]}, "run_times": ["search of a film's placings with PET-MAD (220 atoms): 327 s on 16 vCPUs (AMD EPYC).", "r²SCAN+rVV10 relaxation of a slab, 5 runs (88 to 220 atoms): 90 to 2,060 s each on 16 vCPUs (AMD EPYC, Intel Xeon)."]}